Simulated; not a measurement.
{"formula": "RhZrTe2", "space_group": "P2_1/c", "property": "relaxed structure and formation energy", "method": {"name": "r²SCAN+rVV10", "program": "dft", "known_error": "On layered crystals in our tests, it missed measured formation enthalpies by 0.08 eV per atom and volumes by 1.9% on average. Its competing phases and elements may have used any of our builds. Put on one zero, their energies agreed within 0.13 meV per atom in nine of ten, but about one magnetic run in fifty ended in another state."}, "notes": ["A learned potential took the relaxation's first steps, and DFT finished it. No distortion of lower symmetry was looked for, except any that an order of spins or orbitals brings, so the crystal may be unstable against one.", "The values with spin–orbit coupling rest on a further run, with no atom moved. All the others leave it out.", "The hull is built from a list of measured and predicted phases of these elements, in the same method. Most of those were relaxed by a learned potential and then loosely by DFT, which in a few left the potential's cell as it was.", "In our tests the cohesive energies of 22 transition metals missed by 0.4 eV per atom on average, and a compound carries its elements' errors in proportion.", "The states at the Fermi level are averaged over about 0.1 eV.", "A label such as Te1 counts that element's sites, in the structure's order.", "The formation energy is relative to fcc Rh, ω-Zr (lower in r²SCAN+rVV10 than its usual form) and trigonal Te.", "Our list of phases has no other structure of this formula, so none was compared."], "values": {"formation_energy_eV_per_atom": -0.799, "energy_above_hull_meV_per_atom": 70, "cohesive_energy_eV_per_atom": 5.0, "band_gap_eV": 0.0, "states_at_fermi_level_per_eV_per_atom": 0.69, "unenhanced_sommerfeld_coefficient_mJ_per_K2_per_mol_of_atoms": 1.62, "density_g_per_cm3": 7.32, "volume_Å3_per_atom": 25.47, "magnetic_order": "none", "formation_energy_with_spin_orbit_eV_per_atom": -0.794, "band_gap_with_spin_orbit_eV": 0.0, "states_at_fermi_level_with_spin_orbit_per_eV_per_atom": 0.69, "dimensions_of_bonding": 2, "is_polar": false, "nearest_neighbours_Å": {"Rh–Te": 2.65, "Rh–Zr": 2.8}, "neighbours": {"Rh": "4 Te at 2.65 to 2.80 Å, 1 Rh at 2.71 Å and 4 Zr at 2.80 to 3.13 Å", "Zr": "4 Rh at 2.80 to 3.13 Å, 5 Te at 2.94 to 3.00 Å and 3 Zr (1 at 3.35 and 2 at 3.47 Å) [1 more Te at 3.88 Å]", "Te1": "2 Rh at 2.65 and 2.80 Å and 3 Zr (1 at 2.94, 1 at 2.99 and 1 at 3.00 Å)", "Te2": "2 Rh at 2.66 and 2.69 Å (109° apart) and 2 Zr at 2.96 and 2.98 Å"}, "lowest_mixture_of_other_formulas": [{"formula": "ZrTe2", "space_group": "P-3m1", "share_of_atoms": 0.562, "formation_energy_eV_per_atom": -1.057, "structure_is_from": "the Materials Project"}, {"formula": "ZrRh3", "space_group": "Pm-3m", "share_of_atoms": 0.25, "formation_energy_eV_per_atom": -0.739, "structure_is_from": "the Materials Project"}, {"formula": "RhTe2", "space_group": "C2/m", "share_of_atoms": 0.188, "formation_energy_eV_per_atom": -0.479, "structure_is_by_analogy": true}], "energy_above_that_mixture_meV_per_atom": 70}, "structure": {"cell": {"a": 8.284, "b": 6.696, "c": 8.349, "beta": 118.35}, "sites": [["Rh", "4e", 0.1172, 0.1564, 0.0676], ["Zr", "4e", 0.0194, 0.5275, 0.8105], ["Te", "4e", 0.232, 0.7405, 0.656], ["Te", "4e", 0.3293, 0.2404, 0.9175]], "relaxed_in": "r²SCAN+rVV10", "before_relaxation": {"source": "a calculated one from the Alexandria database", "space_group": "P2_1/c", "cell": {"a": 8.545, "b": 6.741, "c": 8.421, "beta": 119}, "sites": [["Rh", "4e", 0.1165, 0.1559, 0.0678], ["Zr", "4e", 0.0208, 0.526, 0.8128], ["Te", "4e", 0.2283, 0.7419, 0.6596], ["Te", "4e", 0.3231, 0.2378, 0.9185]]}}, "notes_on_the_results": {"notes": ["Through its 4 Te, Rh shares edges with 1 Rh and 4 Zr, and corners with 2 Rh (Rh–Te–Rh 109°) and 2 Zr. Through its 5 Te, Zr shares edges with 4 Rh and 3 Zr, and corners with 2 Rh and 2 Zr (Zr–Te–Zr 118°).", "The strongest bonds, judged by their lengths, form layers, and the shortest contact between those is Te–Te at 3.69 Å.", "The RhTe₂ in the mixture lies 24 meV per atom below a measured form, which is in space group Pa-3 (COD 4124648).", "No lower state came from starting with parallel or opposed spins."]}, "run_times": {"relaxation_and_ground_state": ["The learned potential PET-MAD, first guess at the structure, which DFT may not use (16 atoms): 13 s on 4 vCPUs (Intel Xeon).", "r²SCAN+rVV10 single point (16 atoms, 24 k-points, spin-polarised): 20 s on 4 vCPUs (AMD EPYC).", "r²SCAN+rVV10 single point, 10 runs (light settings): from 10 s (16 atoms, 100 k-points) to 46 s (32 atoms, 50 k-points, spin-polarised) on 16 vCPUs, summing to 4.0 min.", "r²SCAN+rVV10 relaxation, 2 runs (16 atoms): 42 s (90 k-points, 10 steps) and 64 s (240 k-points, 5 steps) on 16 vCPUs (Intel Xeon).", "r²SCAN+rVV10 single point with band energies (16 atoms, 120 k-points, bands at 198 k-points): 40 s on 16 vCPUs (AMD EPYC).", "r²SCAN+rVV10 single point with density of states (16 atoms, 60 k-points, 480-point k-mesh for the density of states): 21 s on 16 vCPUs (Intel Xeon).", "r²SCAN+rVV10+SOC single point with density of states (16 atoms, 60 k-points, 480-point k-mesh for the density of states): 2.3 min on 16 vCPUs (Intel Xeon).", "Together these used 2.4 vCPU-hours."]}}